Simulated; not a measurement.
{"formula": "Co2HfIn", "space_group": "P4/mmm", "property": "magnetocrystalline anisotropy and orbital moments", "method": {"name": "r²SCAN with spin–orbit coupling, in the projected form, by second variation, summed by tetrahedra", "program": "dft", "known_error": "On 20 ferromagnetic metals in our tests, given their measured structures and orders, it had the measured easy direction for 16 and the anisotropy constant within a factor of two for 10, but another order can reverse its sign. r²SCAN has no unique form for spins that can tilt. On 60 random magnets with small cells, in the DFT code but with smearing, older PAW data and coarser k-meshes, the spin–orbit part in its multicollinear form, which we trust less, differed from the projected form's by a median of 21%, and had the other sign for 6. In the projected form, second variation came within 10% of self-consistent runs for 56 of the 58 of those that had both."}, "notes": ["In the calculated order, spins are opposed in all of the Co–Co pairs at 2.97 Å and in none at 3.16 Å. The real crystal's pattern can be another.", "With so heavy an element, second variation can be a third off a self-consistent result.", "The anisotropy is for 0 K, and includes the dipolar energy. We haven't tested the orbital moments against measurements.", "The remaining notes are on the crystal's structure and ground state.", "r²SCAN puts the magnetic metals Cr, Fe and Co too low in energy beside many of their compounds, so one that has been made can seem unstable, most of all where that element is among its competing phases.", "r²SCAN can give a metal moments that are too large, or that the real one lacks, and can choose the wrong order."], "values": {"anisotropy_constant_MJ_per_m3": -1.2, "anisotropy_energy_meV_per_magnetic_atom": -0.23, "easy_plane_at_right_angles_to": "c", "direction_is_clear_of_the_k_point_error": true, "orbital_moments_μB": {"spins along c": {"Co": 0.06, "In": -0.001}, "spins along a": {"Co": 0.069, "In": -0.004}}}, "structure": {"cell": {"a": 3.159, "c": 6.28}, "sites": [["Co", "2g", 0, 0, 0.2365], ["Hf", "1c", 0.5, 0.5, 0], ["In", "1d", 0.5, 0.5, 0.5]], "relaxed_in": "r²SCAN", "starting_structure": "a calculated one from the Alexandria database"}, "ground_state": {"method": "r²SCAN", "program": "dft", "energy_above_hull_meV_per_atom": 92, "magnetic_order": "antiferromagnetic"}, "notes_on_the_results": {"notes": ["Spin–orbit coupling is added to the collinear state by second variation. In r²SCAN the spin moments within atomic spheres are Co ±1.38 μB.", "The spins lie in the plane at right angles to c. Along c they cost 0.234 meV per magnetic atom more, so K = −1.20 MJ/m³, to within about 0.04 from the k-points and how they are summed.", "In meV per magnetic atom, the energy along a less that along c is made of −0.209 from spin–orbit coupling in second variation with smearing, −0.008 from removing the smearing and −0.017 from the dipolar fields between the atoms (without a sample's shape). Half the change in each element's spin–orbit energy is Co −0.053, Hf −0.223, In +0.072. That splits what two elements cause together equally between them, and would add up to the first part if second order were exact.", "Orbital moments are means over a site's atoms, projected on orthogonalised (Löwdin) atomic orbitals, in second variation, and positive where parallel to the atom's spin.", "The dipolar part is summed over the spin density of the run without spin–orbit coupling. It leaves out each atom's field on itself, taking an atom to be all the points that lie nearest to it. With touching spheres as the atoms, it would be −0.016 meV per magnetic atom, in place of −0.017.", "In its projected form, r²SCAN sees the spin density only along the direction that is being tested, so a tilt of the spins away from that direction has no exchange field.", "The finest k-mesh has 2,304 points. The directions' energies are summed on it by tetrahedra, which have no smearing but converge more slowly with the k-mesh. The density, the spin and orbital moments and the elements' shares have a Gaussian smearing of 0.1 eV. The PAW data and the cutoff, of 561 eV, are the defaults of the DFT code.", "The remaining notes are on the crystal's structure and ground state.", "The crystal lies 92 meV per atom above another structure of this formula, one from the Materials Project in space group Fm-3m."]}, "run_times": {"this_property": ["r²SCAN single point (8 atoms, 288 k-points, spin-polarised): 58 s on 4 vCPUs (Intel Xeon).", "NumPy and SciPy, dipolar sum over the spin density: 11 s on 4 vCPUs (Intel Xeon).", "r²SCAN single point with force-theorem magnetic anisotropy, continued from the converged state (8 atoms, 288 k-points, 2,304-point k-mesh for the non-self-consistent bands, spin-polarised): 7.1 min on 4 vCPUs (Intel Xeon).", "Together these used 33 vCPU-minutes."]}}